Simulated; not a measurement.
{"formula": "Mg3Pd2In", "space_group": "P4/mmm", "property": "plasma frequency and Fermi velocity", "method": {"name": "r²SCAN", "program": "The DFT code and BoltzTraP2 26.3.1", "known_error": "In our tests on 28 metals, its plasma frequencies missed the measured ones by 13% in the median and were mostly too high, most of all in the magnets Fe and FeSn, at 1.7 and 2.6 times the measured."}, "notes": ["BoltzTraP2 interpolated the bands from 462 irreducible k-points. The sums over the Fermi surface are at 300 K, without spin–orbit coupling. The plasma frequency is Drude's, unscreened. All electrons are taken to have one mean free path λ, which isn't calculated. Correlations that make electrons heavier are left out."], "structure": {"cell": {"a": 3.098, "c": 11.193}, "sites": [["Mg", "1a", 0, 0, 0], ["Mg", "2g", 0, 0, 0.293], ["Pd", "2h", 0.5, 0.5, 0.1485], ["In", "1d", 0.5, 0.5, 0.5]], "relaxed_in": "r²SCAN", "starting_structure": "a calculated one from the Alexandria database"}, "values": {"plasma_frequency_eV": 6.76, "rms_fermi_velocity_1e5_m_per_s": 9.68, "resistivity_times_mean_free_path_1e-16_ohm_m2": 11.8, "lowest_plasma_frequency_eV": 6.62, "highest_plasma_frequency_eV": 7.04, "resistivity_times_mean_free_path_along_best_axis_1e-16_ohm_m2": 11.7, "resistivity_times_mean_free_path_along_worst_axis_1e-16_ohm_m2": 12.0}, "ground_state": {"method": "r²SCAN", "program": "dft", "energy_above_hull_meV_per_atom": 1, "magnetic_order": "none"}, "notes_on_the_results": {"notes": ["The plasma frequency is 6.62 eV in the ab plane and 7.04 along c, with a root mean square of 6.76. On their own k-mesh, these sums have 0.33 states per eV and atom at the Fermi level.", "The resistivity times λ is 11.7 × 10⁻¹⁶ Ω m² in the ab plane and 12.0 along c, with a harmonic mean of 11.8."]}, "run_times": {"this_property": ["r²SCAN single point with band energies, 4 runs (6 atoms, 400 k-points): from 12 s (bands at 84 k-points) to 19 s (bands at 320 k-points) on 4 vCPUs (AMD EPYC), summing to 66 s.", "r²SCAN single point with band energies (6 atoms, 400 k-points, bands at 462 k-points): 10 s on 16 vCPUs (AMD EPYC).", "BoltzTraP2, band interpolation and Boltzmann transport, 3 runs (6 atoms, 5 bands): from 7 s (84 irreducible k-points) to 13 s (462 irreducible k-points) on 4 vCPUs (AMD EPYC), summing to 33 s.", "Together these used 9.3 vCPU-minutes."]}}